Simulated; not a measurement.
{"formula": "Sc2FePdC", "space_group": "P4/mmm", "property": "Bader charges", "method": {"name": "r²SCAN, with Bader's analysis of the density", "program": "our DFT code", "known_error": "In our tests on over 100 crystals, our DFT code's and VASP's mean charges of an element differed by 0.01 e in the median, and by about 0.3 e at most, in perchlorates, where our DFT code's match a calculation with all the electrons."}, "notes": ["A Bader charge is not an oxidation state: in a salt it's usually smaller, and in an alloy it also counts how the atoms share the space.", "Our own script averages the atoms' charges, and gives any maximum of the density on a bond between two like atoms of a non-metal or metalloid to those atoms.", "Electrons between the atoms, as in an electride, count as an atom's unless the density has a maximum there.", "The remaining notes are on the crystal's structure and ground state.", "r²SCAN puts the magnetic metals Cr, Fe and Co too low in energy beside many of their compounds, so one that has been made can seem unstable, most of all where that element is among its competing phases.", "r²SCAN can give a metal moments that are too large, or that the real one lacks, and can choose the wrong order."], "values": {"mean_charges_e": {"Sc": 1.65, "Fe": 0.15, "Pd": -1.58, "C": -1.88}, "mean_basin_volumes_Å3": {"Sc": 10.6, "Fe": 14.7, "Pd": 26.9, "C": 13.1}}, "structure": {"cell": {"a": 4.561, "c": 3.651}, "sites": [["Sc", "2e", 0, 0.5, 0.5], ["Fe", "1a", 0, 0, 0], ["Pd", "1c", 0.5, 0.5, 0], ["C", "1b", 0, 0, 0.5]], "relaxed_in": "r²SCAN", "starting_structure": "a calculated one from the Alexandria database"}, "ground_state": {"method": "r²SCAN", "program": "our DFT code", "energy_above_hull_meV_per_atom": 50, "magnetic_order": "antiferromagnetic"}, "run_times": {"this_property": ["Our DFT code, r²SCAN single point with Bader charges (10 atoms, 768 k-points, spin-polarised): 22 s on 16 vCPUs (AMD EPYC)."]}}